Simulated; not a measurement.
{"formula": "UAu2", "space_group": "P6/mmm", "property": "relaxed structure and formation energy", "method": {"name": "r²SCAN", "program": "dft", "known_error": "On compounds of Pa to Cm in our tests, with or without rVV10, it missed over 50 measured formation enthalpies by 0.07 to 0.08 eV per atom and 147 volumes by 2.2% on average."}, "notes": ["A learned potential took the relaxation's first steps, and DFT finished it. No distortion of lower symmetry was looked for, except any that an order of spins or orbitals brings, so the crystal may be unstable against one.", "The values with spin–orbit coupling rest on a further run, with no atom moved and the spins started along c. All the others leave it out. With Pa to Cm we haven't tested the coupling's effect on the formation energy, which can differ much between functionals.", "The hull is built from a list of measured and predicted phases of these elements, in the same method. Most of those were relaxed by a learned potential and then loosely by DFT, which in a few left the potential's cell as it was.", "In our tests the cohesive energies of 22 transition metals missed by 0.4 eV per atom on average, and a compound carries its elements' errors in proportion.", "In our tests the cohesive energies of Th to Cm missed by up to 1 eV per atom.", "The states at the Fermi level are averaged over about 0.1 eV.", "The formation energy is relative to α-U and fcc Au.", "Our list of phases has no other structure of this formula, so none was compared.", "A partly filled 5f shell has several states in r²SCAN, and a calculation can end in one that is up to 0.1 eV per atom above the lowest, with another gap and another ranking of the magnetic orders. In our tests, r²SCAN's volumes for metals with moments on uranium ran from 4% too small to 7% too large.", "The moments on uranium are the spins alone, without the orbital moment, which opposes the spin and is usually as large or larger. The real moments on uranium, and their order, may be quite different, and in many such metals they vanish.", "Uranium has no stable isotope, so this crystal is radioactive.", "DFT can miss strong correlation in the 5f bands of uranium, so the real states at the Fermi level may be quite different.", "r²SCAN can give a metal moments that are too large, or that the real one lacks, and can choose the wrong order."], "caution": "Some of these results are doubtful; see the notes after them.", "values": {"formation_energy_eV_per_atom": -0.483, "energy_above_hull_meV_per_atom": 0, "cohesive_energy_eV_per_atom": 4.59, "band_gap_eV": 0.0, "states_at_fermi_level_per_eV_per_atom": 0.39, "unenhanced_sommerfeld_coefficient_mJ_per_K2_per_mol_of_atoms": 0.91, "density_g_per_cm3": 16.73, "volume_Å3_per_atom": 20.91, "magnetic_order": "antiferromagnetic", "kind_of_order_is_decided_in_this_method": true, "net_moment_μB_per_formula_unit": 0.0, "formation_energy_with_spin_orbit_eV_per_atom": -0.509, "band_gap_with_spin_orbit_eV": 0.0, "states_at_fermi_level_with_spin_orbit_per_eV_per_atom": 0.45, "dimensions_of_bonding": 3, "is_polar": false, "nearest_neighbours_Å": {"Au–Au": 2.77, "U–U": 3.15}, "neighbours": {"U": "2 U at 3.15 Å and 12 Au at 3.19 Å", "Au": "5 Au (3 at 2.77 and 2 at 3.15 Å) and 6 U at 3.19 Å"}, "lowest_mixture_of_other_formulas": [{"formula": "UAu3", "space_group": "P6_3/mmc", "share_of_atoms": 0.533, "formation_energy_eV_per_atom": -0.394, "structure_is_by_analogy": true}, {"formula": "U3Au4", "space_group": "R-3", "share_of_atoms": 0.467, "formation_energy_eV_per_atom": -0.361, "structure_is_by_analogy": true}], "energy_above_that_mixture_meV_per_atom": -104}, "measured": ["Measured at an unlisted temperature, in space group P-3m1: a = 4.756 Å and c = 3.109 Å (Dommann and Hulliger, Journal of the Less Common Metals, 1988; COD 1510474). The relaxed volume is 3.0% larger. The relaxed crystal is more symmetric than the measured one: its cell's shape differs by strains of up to 0.4%, and its atoms are displaced by up to 0.15 Å.", "Measured: volume 20.31 Å³/atom (diffraction)."], "structure": {"cell": {"a": 4.794, "c": 3.152}, "sites": [["U", "1a", 0, 0, 0], ["Au", "2d", "1/3", "2/3", 0.5]], "relaxed_in": "r²SCAN", "before_relaxation": {"source": "a calculated one from the Materials Project", "space_group": "P6/mmm", "cell": {"a": 4.769, "c": 3.21}, "sites": [["U", "1a", 0, 0, 0], ["Au", "2d", "1/3", "2/3", 0.5]]}}, "notes_on_the_results": {"notes": ["The relaxed crystal is itself among the listed phases, one from the Materials Project, and the Materials Project or the COD lists a sample in its space group.", "In its magnetic order, a distortion strains the crystal by up to 0.3%, which is averaged out in the structure that is given."]}, "run_times": {"relaxation_and_ground_state": ["The learned potential PET-OMat, first guess at the structure, which DFT may not use (3 atoms): 7 s on 4 vCPUs (Intel Xeon).", "r²SCAN single point, 9 runs: from 8 s (3 atoms, 768 k-points, light settings) to 79 s (6 atoms, 640 k-points, spin-polarised) on 4 vCPUs (AMD EPYC), summing to 5.3 min.", "r²SCAN single point (12 atoms, 192 k-points, spin-polarised, light settings): 30 s on 16 vCPUs (AMD EPYC).", "r²SCAN relaxation, 2 runs (3 atoms, 768 k-points, spin-polarised): 37 s (2 steps) and 1.9 min (12 steps) on 4 vCPUs (AMD EPYC).", "r²SCAN relaxation, 3 runs (spin-polarised): from 60 s (3 atoms, 4,116 k-points, 4 steps) to 76 s (6 atoms, 360 k-points, 7 steps) on 16 vCPUs (AMD EPYC), summing to 3.4 min.", "r²SCAN single point with band energies (6 atoms, 640 k-points, bands at 310 k-points, spin-polarised): 39 s on 16 vCPUs (AMD EPYC).", "r²SCAN single point with density of states (6 atoms, 162 k-points, 1,296-point k-mesh for the density of states, spin-polarised): 16 s on 16 vCPUs (AMD EPYC).", "r²SCAN+SOC single point with density of states (6 atoms, 162 k-points, 1,296-point k-mesh for the density of states): 2.1 min on 16 vCPUs (AMD EPYC).", "Together these used 2.4 vCPU-hours."]}}